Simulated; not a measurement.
{"formula": "CuInO(PO4)", "space_group": "Pnma", "property": "altermagnetism and spin splitting", "method": {"name": "r²SCAN", "program": "dft", "known_error": "Its classing of a given order agreed with a second analysis for all 137 antiferromagnets in our tests, so it is as sure as the calculated order and structure."}, "notes": ["The remaining notes are on the crystal's structure and ground state.", "r²SCAN can choose the wrong magnetic order, or give one to a crystal that really has none."], "caution": "Some of these results are doubtful; see the notes after them.", "values": {"is_altermagnet": false, "largest_spin_moment_within_a_sphere_μB": 0.67, "best_other_order_less_best_altermagnet_meV_per_magnetic_atom": -0.4}, "structure": {"cell": {"a": 7.84, "b": 6.645, "c": 7.277}, "sites": [["Cu", "4a", 0, 0, 0], ["In", "4c", 0.1774, 0.25, 0.2874], ["P", "4c", 0.3951, 0.25, 0.8583], ["O", "4c", 0.0681, 0.25, 0.5489], ["O", "4c", 0.2457, 0.25, 0.9925], ["O", "4c", 0.4319, 0.25, 0.3762], ["O", "8d", 0.1215, 0.563, 0.2308]], "relaxed_in": "r²SCAN", "starting_structure": "a measured one from the Crystallography Open Database"}, "ground_state": {"method": "r²SCAN", "program": "dft", "energy_above_hull_meV_per_atom": 15, "magnetic_order": "antiferromagnetic"}, "notes_on_the_results": {"notes": ["In the calculated order, spins are opposed in all of the Cu–Cu pairs at 3.32 Å. The real crystal's pattern can be another.", "It isn't an altermagnet, since a translation takes one spin's atoms to the other's, which makes the two spins' bands the same at every k-point. Of the orders that were searched, the best altermagnet lies within 0.5 meV per Cu of it, which is too close to rank. That compares the best order of each sort on the structure and k-points of the search's rougher runs, and so leaves out what each gains by relaxing.", "The remaining notes are on the crystal's structure and ground state.", "Without a U, the gap in r²SCAN of a compound with moments on an open d shell can be several times too narrow."]}}